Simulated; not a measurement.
{"formula": "BaBi2B4O10", "space_group": "P2_1/c", "property": "point defect", "of": {"defect": "Pb on Bi's site", "site": ["Bi", "4e", 0.273, 0.6493, 0.6283]}, "method": {"name": "r²SCAN supercell at one k-point, searched from several starting structures in PBEsol, relaxed in VASP, given its energies by single points in our DFT code, corrected for its size, and set against HSE06's band edges", "program": "VASP 6.6.1 for the supercells' structures, with our DFT code for their energies, our DFT code for the band edges and the permittivity, and pydefect 0.10.1 for the correction", "known_error": "Twenty-four acceptors' levels were 0.26 eV from measured ones on average, and mostly too deep, and localised holes were up to 0.8 eV too deep; formation energies were 0.5 eV off for Schottky and Frenkel pairs, nearly all in halides, and a like calculation of neutral oxygen vacancies was 0.8 eV off. All those tests but the oxygen vacancies' had VASP's energies for the supercells, and not our DFT code's. The cells weren't relaxed again in our DFT code, which would usually change the energies only slightly."}, "notes": ["Spin–orbit coupling is left out, and could move a level in the 6p shell of Pb by half an eV or more, though hardly one in its 6s shell.", "Only the nearest neighbours are listed, so longer bonds may be left out. In such a compound of Bi, HSE06's gap may be too wide as well as too narrow, and the levels' depths err with it. The edges' error also passes into the formation energies of charged states, and of those with a shallow or localised carrier.", "The remaining notes are on the crystal's structure and ground state.", "With spin–orbit coupling a gap in r²SCAN is usually too narrow, so it needn't be nearer the real one than the gap without."], "caution": "Some of these results are doubtful; see the notes after them.", "values": {"host_band_gap_eV": 4.7, "stable_charges": [1, 0, -1], "transition_levels": [{"charges": "+1/0", "above_valence_band_eV": null, "below_conduction_band_eV": null}, {"charges": "0/-1", "above_valence_band_eV": 1.47, "below_conduction_band_eV": 3.23, "kind": "hole localised at the defect"}], "formation_energy_with_fermi_level_at_valence_band_top_eV": {"+1": -0.05, "0": 0.72, "-1": 2.19}, "formation_energy_with_fermi_level_in_mid_gap_eV": -0.16, "growth_for_these_energies": {"favours_the_defect": "most", "chemical_potentials_from_elements_at_0_K_eV": {"Pb": -1.47, "Bi": -1.81}, "in_equilibrium_with": ["O₂ gas at 1000 K and 1 bar", "solid BaB₂O₄ from our own calculations", "solid Pb₂B₂O₅ from the Materials Project"]}, "unpaired_electrons": {"+1": 0, "0": 1, "-1": 0}}, "structure": {"cell": {"a": 10.173, "b": 6.392, "c": 12.491, "beta": 102.99}, "sites": [["Ba", "4e", 0.1276, 0.0936, 0.3765], ["Bi", "4e", 0.273, 0.6493, 0.6283], ["Bi", "4e", 0.4834, 0.178, 0.6169], ["B", "4e", 0.0063, 0.1094, 0.1048], ["B", "4e", 0.1971, 0.1292, 0.659], ["B", "4e", 0.2166, 0.5842, 0.3276], ["B", "4e", 0.3879, 0.2049, 0.8297], ["O", "4e", 0.0556, 0.5818, 0.6374], ["O", "4e", 0.0889, 0.2353, 0.5766], ["O", "4e", 0.1264, 0.6641, 0.3996], ["O", "4e", 0.1323, 0.0083, 0.73], ["O", "4e", 0.2733, 0.5024, 0.0966], ["O", "4e", 0.2874, 0.7272, 0.7982], ["O", "4e", 0.2889, 0.2124, 0.2257], ["O", "4e", 0.313, 0.0653, 0.8885], ["O", "4e", 0.4385, 0.124, 0.4054], ["O", "4e", 0.4959, 0.0965, 0.7901]], "relaxed_in": "r²SCAN", "starting_structure": "a calculated one from the Materials Project"}, "ground_state": {"method": "r²SCAN", "program": "our DFT code", "energy_above_hull_meV_per_atom": 0, "magnetic_order": "none"}, "notes_on_the_results": {"notes": ["Charges from +1 to −1 were calculated, in a supercell of 136 atoms whose images lie 12.0 Å apart. There, at one mean-value k-point, away from Γ, VASP relaxed ten defect structures with PBEsol, and then, with r²SCAN, the best at each charge that the defect held. A relaxation stops, often at its first step in the second functional, once it is predicted to gain under 4 meV more in the first or 8 meV in the second, and that gain is counted. One that runs out of steps may have up to 50 meV left. The size correction (after Kumagai and Oba) uses a static permittivity of 11.1 to 16.0 by axis. Of two sites it is on the one that is lowest at a charge of −1, by 0.20 eV in PBEsol. Its other charges were started only there, and on another site its levels may differ.", "Aligned by the mean electrostatic potential, HSE06's valence-band top lies 0.59 eV below r²SCAN's, and its conduction-band bottom 0.22 eV above r²SCAN's, whose gap is 3.89 eV with the supercell's settings. These values leave out spin–orbit coupling, which narrows the ground state's gap by 0.41 eV. Unless it is said below, a deep level stays put while those edges move, so its depth changes by that edge's shift.", "The formation energies and levels are from single points in our DFT code with r²SCAN, at the same k-point, on the structures that VASP relaxed: the perfect cell's and the defect's at charges of +1, 0 and −1, and also as the trapped hole distorts it. The elements' energies are our DFT code's too, as the chemical potentials are. The structures, the spins, the orbitals that decide which states count and the relaxation that follows a capture are VASP's. So are r²SCAN's own gap and band edges above, and the energy by which the perfect crystal traps a carrier, which therefore compares only roughly with the energies here.", "The level (+1/0) isn't settled, since if the localised hole comes out too deep, it comes out too near the valence band. The crossing (+1/−1) doesn't depend on that, and lies 1.12 eV above the valence-band top. At the level (0/−1) the hole is localised on and around one Pb (one with 4 O neighbours). Its energy is taken from the orbital that it empties, in the distorted cell with that orbital filled, since r²SCAN would spread it out, and moves with the valence-band top from r²SCAN to HSE06. In our tests holes that spread this far over their neighbours came out 0.2 to 0.3 eV too deep in a cell of the usual size.", "At a charge of −1, it has 6 O at 2.38 to 2.87 Å, where Bi had 6 O at 2.15 to 2.91 Å. At a charge of +1, it has 5 O at 2.14 to 2.45 Å, where Bi had 5 O at 2.15 to 2.60 Å, and lies 0.3 Å off the site. At a charge of 0 the defect has the localised hole. 33% of its orbital is on one Pb, with 46% in all on three O nearby. The Pb's 4 bonds to O, of 2.38 to 2.48 Å, shorten by between 0.11 and 0.17 Å. The Pb moves 0.22 Å relative to those neighbours.", "The following capture's numbers are only for information, and aren't settled, since the carrier is loosely trapped, and in GaN such a one's emission came out 0.8 eV too low. At a charge of 0 the defect can capture an electron from the conduction-band bottom, which frees 3.23 eV. The atoms then move, by 4.3 amu^½ Å in mass-weighted distance, and give 1.04 eV to phonons, so the emission peaks at 2.20 eV. Of that relaxation, 0.32 eV is the correction for the cell's size, mostly for the ions' polarisation beyond it. The motion and its forces are only those within the cell. By the forces that set off that motion, the phonons' mean energy is 74 meV, and so the Huang–Rhys factor is 14. That makes the band 0.65 eV wide at half its height in the cold, and 0.69 eV at 300 K. The two states' parabolas cross 1.2 eV up, which is the classical barrier to capture without light. Any error in HSE06's gap passes into these energies.", "By this method a hole also traps itself in the perfect crystal, by 0.51 eV, so no more than the rest of its depth binds it to the defect.", "These numbers aren't settled, and are only for information. Counted from the valence-band top, the runs put the level (+1/0) at 0.77 eV.", "O₂ is taken as no richer than at 1000 K and 1 bar, and all else is at 0 K. With the Fermi level less than 0.05 eV above the valence-band top, or less than 2.51 eV below the conduction-band bottom, its energy is below zero, so it would form until it had pushed the Fermi level back.", "The remaining notes are on the crystal's structure and ground state.", "The ground state's band edges weren't searched for again with spin–orbit coupling, so its gap with that may be too wide.", "Without spin–orbit coupling, a wide gap in r²SCAN of an oxide of Bi is typically within about 10% of the measured edge of absorption."]}, "run_times": {"this_property": ["Our DFT code, r²SCAN single point (68 atoms, 18 k-points): 20 s on 16 vCPUs (AMD EPYC).", "Our DFT code, r²SCAN single point, 5 runs (136 atoms, 1 k-point): from 58 s (charged cell) to 2.0 min (spin-polarised) on 4 vCPUs (Intel Xeon), summing to 7.3 min.", "Our DFT code, HSE06 single point with band energies (68 atoms, 12 k-points, bands at 2 k-points): 6.1 min on 32 vCPUs (AMD EPYC).", "Our DFT code, r²SCAN single point with band energies (68 atoms, 30 k-points, bands at 4 k-points): 18 s on 16 vCPUs (AMD EPYC).", "Our DFT code, r²SCAN DFPT Γ-point phonons, permittivity and Born charges with their ground state (68 atoms, 18 k-points, further k-points of its own for the field's response): 7.0 min on 16 vCPUs (AMD EPYC).", "pydefect, finite-size charge corrections, 17 runs: 2 to 9 s each on 4 vCPUs (AMD EPYC), summing to 80 s.", "Our DFT code, r²SCAN single point with band energies (68 atoms, 30 k-points, bands at 12 k-points): 3.0 min on 4 vCPUs (Intel Xeon).", "Its runs, timed or not, include those on the perfect crystal, and any on an element, but not those behind its hull of competing phases."]}}